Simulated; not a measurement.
{"property": "how strain changes a hop's barrier", "host": "monoclinic ZrO2", "formula": "ZrO2", "defect": "an interstitial C", "symbol": "C_i", "method": "Plane-wave PAW DFT, in a supercell of 144 sites with one k-point away from Γ, Gaussian smearing of 0.01 eV and no symmetry, at 0 K and without vibrations, dispersion or spin–orbit coupling. The starts are the lowest form and the highest saddle of the lowest path for long-range travel that a search with elastic bands had found in r²SCAN, without strain and with an older build. r²SCAN relaxed the atoms to 0.005 eV/Å without strain, and to 0.01 at each strain of the series. The saddle, to twice those forces, came from a minimum-mode search that tested its curvature and order once but not its ends, and was mostly followed by relaxations across that mode and our own Newton steps along it. HSE06 and PBEsol each moved the atoms again, without strain. Each method has its own lattice and elastic constants, and its cutoff's middle is 570 eV in r²SCAN, 510 eV in HSE06 and 510 eV in PBEsol. Each relaxed cell was searched for lower electronic states. A strained one starts from the unstrained structure and magnetic order, so another form may come lower under strain. Dipoles come from the stress less the perfect supercell's, averaged over the defect's own symmetry. Charged formation energies have Kumagai and Oba's correction, with r²SCAN's static permittivity and its slope in the strain. Their dipoles take the band edge's own slope, in place of the program's estimated offset. A barrier is a plain difference of energies.", "known_error": "This kind missed its check against measurements. The main methods missed five measured migration volumes, all small, by 93% of their mean size on average. Only one was in a host with a gap, germanium, where r²SCAN has the right sign but over twice the size. No saddle's anisotropy was checked. A migration volume can depend on the supercell's size, mostly in oxides and Ge. In r²SCAN a larger supercell changed 13 of 77 migration volumes by over 10% and 0.5 Å³, with a median of 19% among those. Ten of them were among the 32 in oxides, and two among the five in Ge.", "definitions": "Strain and stress are positive in tension. The conventional cell's a lies along x and its b in the plane of x and y, and tensors are listed as xx, yy, zz, yz, xz and xy. The elastic dipole is minus the formation energy's slope in the strain, with the atoms' chemical potentials fixed. The relaxation volume is that energy's slope in the pressure, where 1 Å³ is 6.24 meV/GPa. It's the crystal's change of volume at a fixed number of sites. An atom's listed neighbours are only its nearest, and may leave out bonds that are over about a tenth longer. A charged defect's values depend on where its electrons go, and have the Fermi level tied to the valence band's top unless they name the conduction band. Where a strain splits either edge, dipoles and slopes take its mean. The barrier is the saddle's energy over the lowest form's, which needn't lie beside it, and leaves out the defect's formation. The migration dipole is the saddle's less the mean over the lowest form's orientations, and a positive migration volume means that pressure raises the barrier. Under biaxial strain the crystal is a film on the named plane with a free face, and under uniaxial stress a bar along the named direction with free sides, both by linear elasticity.", "notes": ["Another saddle on the path lay within 0.15 eV of this one, and could become the highest under strain.", "Another form lay within 0.15 eV of the lowest, and could fall below it under strain.", "This charge needn't be the stable one at a given Fermi level.", "Without strain, one such path runs only along one line, or any equivalent one, and the search found none as low that spreads further.", "In r²SCAN the correction for the charge's images gives +3 Å³ of the relaxation volume of the saddle, which is less sure for that."], "host_crystal": {"space_group": "P2_1/c", "a_b_c_Å": {"r²SCAN": [5.153, 5.225, 5.33], "HSE06": [5.15, 5.197, 5.323], "PBEsol": [5.128, 5.211, 5.296]}, "β_in_r²SCAN_degrees": 99.4, "volume_per_atom_Å3": {"r²SCAN": 11.8, "HSE06": 11.71, "PBEsol": 11.63}, "bulk_modulus_GPa": {"r²SCAN": 176, "HSE06": 203, "PBEsol": 170}, "elastic_constants_in_r²SCAN_GPa": {"C11": 320, "C12": 175, "C13": 88, "C15": 48, "C22": 399, "C23": 166, "C25": -6, "C33": 248, "C35": 9, "C44": 86, "C46": -10, "C55": 89, "C66": 130}, "band_gap_eV": {"r²SCAN": 4.15, "HSE06": 5.3, "PBEsol": 3.59}, "gap_under_pressure_meV_per_GPa": {"r²SCAN": 0.8, "HSE06": -3.6, "PBEsol": 6.0}}, "lowest_form": {"charge": 4, "net_spin_μB": 0, "structure_in_r²SCAN": {"point_group_within_0.1_Å": "1", "in_words": "One C lies between the sites, with 3 O at 1.28 to 1.29 Å. The host's other largest moves are O by 0.89 Å, O by 0.80 Å, Zr by 0.45 Å and O by 0.33 Å.", "nearest_atoms_Å": ["C 0.00 0.00 0.00", "O -0.21 -0.74 1.02", "O 0.30 1.24 0.02", "O 0.01 -0.58 -1.15", "Zr 2.12 0.55 -1.18", "O -0.05 1.40 2.55"]}, "Bader_charges_and_volumes_in_r²SCAN": "C +2.34 e and 2.6 Å³; the perfect host's O -1.34 e and 12.7 Å³; the perfect host's Zr +2.69 e and 10.0 Å³", "elastic_dipole_eV": {"r²SCAN": [12.2, 10.8, 24.9, 2.3, -0.5, 1.0], "HSE06": [12.8, 9.8, 27.9, 2.3, -0.2, 0.8], "PBEsol": [10.0, 12.7, 21.5, 2.3, -0.1, 0.9]}, "relaxation_volume_Å3": {"r²SCAN": 17.7, "HSE06": 15.5, "PBEsol": 15.3}, "relaxation_volume_with_the_Fermi_level_at_the_conduction_band_Å3": {"r²SCAN": 18.2, "HSE06": 13.2, "PBEsol": 19.2}}, "saddle": {"charge": 4, "net_spin_μB": 0, "structure_in_r²SCAN": {"point_group_within_0.1_Å": "1", "in_words": "One C lies between the sites, with 3 O at 1.30 to 1.35 Å. The host's other largest moves are O by 0.64 Å, O by 0.52 Å, O by 0.39 Å and Zr by 0.33 Å.", "nearest_atoms_Å": ["C 0.00 0.00 0.00", "O -0.41 -1.23 0.07", "O -0.93 0.85 -0.38", "O 0.81 0.44 0.99", "O 1.34 0.38 -1.25", "Zr 0.69 2.37 -0.25"]}, "Bader_charges_and_volumes_in_r²SCAN": "C +2.17 e and 2.5 Å³", "elastic_dipole_eV": {"r²SCAN": [-3.1, 23.4, 10.1, -1.7, 4.7, 3.0], "HSE06": [0.1, 23.7, 17.6, -1.8, 4.1, 3.1], "PBEsol": [-4.4, 22.9, 7.4, -1.7, 5.4, 3.0]}, "relaxation_volume_Å3": {"r²SCAN": 3.1, "HSE06": 8.4, "PBEsol": 0.9}, "relaxation_volume_with_the_Fermi_level_at_the_conduction_band_Å3": {"r²SCAN": 3.6, "HSE06": 6.1, "PBEsol": 4.7}}, "hop": {"largest_moves_between_its_ends": "O by (0.6, 0.4, -0.3) Å", "barrier_eV": {"r²SCAN": 0.77, "HSE06": 0.91, "PBEsol": 0.63}, "migration_dipole_eV": {"r²SCAN": [-15.2, 12.7, -14.7, -1.7, 5.2, 3.0], "HSE06": [-12.6, 14.0, -10.2, -1.8, 4.3, 3.1], "PBEsol": [-14.3, 10.3, -14.0, -1.7, 5.4, 3.0]}, "migration_volume_Å3": {"r²SCAN": -14.5, "HSE06": -7.0, "PBEsol": -14.4}, "slopes_of_the_barrier": {"meV_per_%_of_biaxial_strain": {"(0 0 1)": {"r²SCAN": -104, "HSE06": -93, "PBEsol": -78}}, "meV_per_%_of_strain_under_uniaxial_stress": {"[1 0 0]": {"r²SCAN": 228, "HSE06": 190, "PBEsol": 206}}}, "classical_rates_with_an_assumed_prefactor_of_1e13_per_s": {"at_400_°C": {"log10_of_hops_per_s": {"r²SCAN": 7.2, "HSE06": 6.2, "PBEsol": 8.3}, "factor_at_1_GPa_of_pressure": {"r²SCAN": 4.8, "HSE06": 2.1, "PBEsol": 4.7}, "range_of_the_methods_in_decades": 2.1}}}, "agreement_of_the_methods": "Each of the defect's volumes and slopes has 3 methods. Of the 7 that aren't close to zero, they agree on every sign, and their range is a median 31% of the largest size.", "series_in_r²SCAN": {"hydrostatic_pressure": {"volume_change_%": [-1.5, 0.0, 1.5], "pressure_GPa": [2.44, 0.0, -2.84], "lowest_form": {"mean_distance_from_C_to_its_3_nearest_O_Å": [1.28, 1.281, 1.282]}, "saddle": {"mean_distance_from_C_to_its_3_nearest_O_Å": [1.321, 1.324, 1.326]}, "barrier_eV": [0.493, 0.77, 0.961]}, "biaxial_strain_on_(0 0 1)": {"strain_%": [-2.0, -1.0, 0.0, 1.0, 2.0], "stress_GPa": [-7.99, -4.03, 0.0, 3.92, 7.67], "volume_change_per_unit_strain": 0.99, "lowest_form": {"mean_distance_from_C_to_its_3_nearest_O_Å": [1.279, 1.28, 1.281, 1.281, 1.282]}, "saddle": {"mean_distance_from_C_to_its_3_nearest_O_Å": [1.322, 1.323, 1.324, 1.325, 1.326]}, "barrier_eV": [1.072, 0.893, 0.77, 0.674, 0.584]}, "uniaxial_stress_along_[1 0 0]": {"strain_%": [-1.0, 0.0, 1.0], "stress_GPa": [-2.08, 0.0, 2.22], "volume_change_per_unit_strain": 0.52, "lowest_form": {"mean_distance_from_C_to_its_3_nearest_O_Å": [1.281, 1.281, 1.281]}, "saddle": {"mean_distance_from_C_to_its_3_nearest_O_Å": [1.322, 1.324, 1.324]}, "barrier_eV": [0.532, 0.77, 0.985]}}, "run_times": ["r²SCAN relaxation and search for lower states of the perfect supercell, in the DFT code (144 atoms): 147 s on 8 vCPUs (AMD EPYC).", "r²SCAN relaxation and search for lower states, in the DFT code (145 atoms): 281 s on 8 vCPUs (AMD EPYC).", "r²SCAN relaxations and searches for lower states under strain of the perfect supercell, in the DFT code, 3 runs (144 atoms): 333 to 593 s each on 8 vCPUs (AMD EPYC).", "r²SCAN relaxations and searches for lower states under strain, in the DFT code (145 atoms): 1,272 s on 8 vCPUs (AMD EPYC).", "r²SCAN saddle search and search for lower states, in the DFT code (145 atoms): 1,004 s on 8 vCPUs (AMD EPYC).", "r²SCAN saddle searches and searches for lower states under strain, in the DFT code (145 atoms): 1,886 s on 8 vCPUs (AMD EPYC).", "HSE06 relaxation and search for lower states of the perfect supercell, in the DFT code (144 atoms): 37 s on one H200.", "HSE06 relaxation and search for lower states, in the DFT code (145 atoms): 30 s on one H200.", "HSE06 saddle search and search for lower states, in the DFT code (145 atoms): 52 s on one H200.", "PBEsol relaxation and search for lower states of the perfect supercell, in the DFT code (144 atoms): 89 s on 8 vCPUs (AMD EPYC).", "PBEsol relaxation and search for lower states, in the DFT code (145 atoms): 124 s on 8 vCPUs (Intel Xeon).", "PBEsol saddle search and search for lower states, in the DFT code (145 atoms): 111 s on 8 vCPUs (AMD EPYC)."]}